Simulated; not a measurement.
{"formula": "Li2PuGeSe4", "space_group": "P2/m", "property": "magnetic ordering temperature, exchange couplings and magnons", "method": {"name": "r²SCAN linear response, with a classical Monte Carlo", "program": "The DFT code and UppASD 6.0.2", "known_error": "Our tests had too few crystals with such spins to give its error."}, "notes": ["These values belong to the calculated collinear order, which may well not be the real one, and another order would have others.", "The spins are turned slightly, with all the electrons free to relax, and the energy is mapped on E = −Σ J e·e over pairs of unit vectors, so a positive J favours parallel spins.", "The response is on a k-mesh of 48 points, with 332 empty bands and a smearing of 0.05 eV.", "The Curie–Weiss temperature is much rougher than an ordering temperature, and can have the wrong sign where couplings compete.", "With the same couplings, quantum spins S would have mean-field and Curie–Weiss temperatures (S + 1)/S times as large as these classical ones.", "The remaining notes are on the crystal's structure and ground state.", "A partly filled 5f shell has several states in r²SCAN, and a calculation can end in one that is up to 0.1 eV per atom above the lowest, with another gap and another ranking of the magnetic orders.", "r²SCAN puts the filled 5f levels of plutonium too high and the empty ones too low, so the real gap may be much wider than r²SCAN's.", "r²SCAN can choose the wrong magnetic order, or give one to a crystal that really has none."], "caution": "Some of these results are doubtful; see the notes after them.", "values": {"neel_temperature_K": null}, "structure": {"cell": {"a": 6.767, "b": 4.056, "c": 7.016, "beta": 109.88}, "sites": [["Li", "1a", 0, 0, 0], ["Li", "1f", 0, 0.5, 0.5], ["Pu", "1e", 0.5, 0.5, 0], ["Ge", "1g", 0.5, 0, 0.5], ["Se", "2m", 0.2494, 0, 0.7452], ["Se", "2n", 0.2562, 0.5, 0.2512]], "relaxed_in": "r²SCAN", "starting_structure": "a calculated one from the Alexandria database"}, "ground_state": {"method": "r²SCAN", "program": "dft", "energy_above_hull_meV_per_atom": 91, "magnetic_order": "antiferromagnetic"}, "notes_on_the_results": {"notes": ["Because of the f moments of Pu, none of the figures below is given as a value.", "In this calculation it is an insulator, with a gap of 0.16 eV. That is judged on a k-mesh, between whose points so narrow a gap may close. Its spins are Pu 4.16 μB, with what they induce around them. Spin–orbit coupling is left out, and the functional describes the f moments of Pu badly, so what follows may be far from the truth.", "The chief couplings in meV, each with the first atom's number of such neighbours and how their spins lie: Pu–Pu −2.77 (2 at 4.06 Å, opposed), +0.17 (1 at 6.77 Å, parallel), +0.11 (1 at 6.77 Å, opposed), −3.14 (2 at 7.02 Å, opposed), −0.65 (2 at 7.92 Å, half opposed), +1.39 (2 at 8.11 Å, parallel), +0.22 (4 at 8.11 Å, parallel). They are chosen by strength, number and nearness, and the strongest left out is Pu–Pu −0.26 (2 at 11.28 Å, half opposed).", "All of one atom's couplings add up to: Pu +15.5 meV. In such a sum each counts as positive where it favours this order. The model fades them out between 7 and 14 Å, and each sum is of the faded ones, though the chief couplings are given whole. In the model, parallel spins lie 13 meV per spin above this order, with the structure held.", "Cooled in UppASD, the model ends in another collinear order, 1.0 meV per spin below this order. That gain is 12.0% of the cooled state's energy. In that state the Pu–Pu pairs at 6.77 Å that are opposed in this order have a mean cosine of +1.00, and the Pu–Pu pairs at 7.92 Å that are parallel in this order have a mean cosine of −1.00.", "In a classical Monte Carlo (UppASD) the cooled state orders at 50 K, against 67 K in mean field. That state isn't the collinear order that was calculated. The Curie–Weiss temperature is −38 K for these classical spins.", "In our tests this response put near neighbours' couplings up to about 4 meV too far in favour of the order that it started from. With couplings as weak as these, that can decide whether the order is stable, and raise its temperature and its magnons' energies and speeds.", "The remaining notes are on the crystal's structure and ground state.", "The ground state's moments on plutonium are the spins alone, without the orbital moments that spin–orbit coupling brings. The real moments on plutonium, and their order, may be quite different, or they may vanish.", "The ground state's band edges weren't searched for again with spin–orbit coupling, so its gap with that may be too wide."]}, "run_times": {"this_property": ["r²SCAN single point (32 atoms, 24 k-points, spin-polarised, light settings): 43 s on 16 vCPUs (Intel Xeon).", "r²SCAN single point with exchange couplings (32 atoms, 48 k-points, spin-polarised): 9.2 min on 32 vCPUs (AMD EPYC).", "UppASD, classical Heisenberg Monte Carlo temperature scan with the model's ground state (4 spins and 128 couplings per cell, supercells of some thousands of spins): 54 s on 16 vCPUs (AMD EPYC).", "Together these used 5.3 vCPU-hours."]}}